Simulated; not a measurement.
{"material": "amorphous Si₀.₈Zr₀.₂O₂ on Si", "family": "amorphous insulators on silicon, germanium and other cubic channels", "design": {"channel": "Si", "host": "Si", "guest": "Zr", "share": 0.2, "nitrogen": 0}, "what": "one periodic stack of amorphous Si₀.₈Zr₀.₂O₂ and Si(001), with two interfaces", "formula": "Zr8O96Si120", "method": "A stack is periodic, with two abrupt interfaces on Si(001), and has no native oxide, interlayer, hydrogen or fixed charge. The insulator has just enough extra anions to take the electrons of the faces' cut bonds. The insulator was melted and quenched between the faces by the learned potential PET-MAD, with every mass set to 25 u, under restraints that keep the channel whole, its back bonds free of anions, the anions apart and the film unpolarised. Then r²SCAN relaxed it for up to about eight steps at one k-point, with the channel's inner planes held, and lined up the two sides by the potentials at their atoms. The insulator's edges are medians over 6 cells of the glass alone, which PET-MAD quenched and r²SCAN relaxed. They are from PBE0 with 1/ε∞ of exact exchange, in one snapshot of PET-MAD's zero-point and 300 K vibrations. The channel's edges are HSE06's at r²SCAN's lattice, with the valence edge raised as spin–orbit coupling raises r²SCAN's. The code is our DFT code, but for the channel's lattice and spin–orbit shift and the glass's ε∞, which are VASP's.", "check_against_measurements": {"summary": "This method failed its check, against internal photoemission from one group on 12 channels and photoemission from seven groups on silicon. Between channels, a change in the insulator's conduction edge over the channel's valence edge was 0.68 eV off (root mean square), where 0.5 was allowed and predicting no change gives 0.70. A change of insulator was 0.69 eV off for electrons, against 0.64, and 0.87 for holes, against 0.92. Without silica, both were about twice as far off as predicting no change. Against internal photoemission, the conduction edges of insulators other than silica lay 0.5 eV too low on silicon, on average, and 0.5 eV too high on germanium. Barriers for holes were 0.7 eV too high on average, and Al₂O₃'s and HfO₂'s on silicon 0.9 to 2.3 eV too high. Nine of the alloy channels weren't compared, SiGe among them. The channel's gap, which the barrier for electrons subtracts, is unchecked, as are the density, the permittivity and the bonds.", "properties": {}}, "caveats": ["The potential feels no long-range field, and it sets where the ions near the interface end up, and so the interface's dipole. Melting eight pairs again in r²SCAN moved their mean barriers by up to 0.7 eV, and the standard errors leave that out.", "A stack has a gap if r²SCAN gives it over 0.3 eV at its one k-point. The others are averaged in, and the mean is unsound if they are the majority.", "By our own rule, a cell is partly crystallised if its cations' strongest Bragg peak is over half a perfect crystal's. Glassy ones have 0.15 to 0.4 of it, and some lie between.", "The hybrid's gaps of these glasses can miss those of real films by about 2 eV either way. Silica's is 9.9 eV against a measured 8.9 (Afanas'ev and Stesmans, 2000)."], "against_photoemission": "This very pair wasn't compared. In the check's SiO₂ on Si, the insulator's conduction edge over the channel's valence edge is 0.11 eV below the median of 3 series of measurements (whose values span 0.2 eV), and the barrier for holes is 1.13 eV above the median of 5 series of measurements (whose values span 0.5 eV). This design may miss by another amount.", "this_stack": {"electron_barrier_ev": 2.702, "hole_barrier_ev": 5.161, "r2scan_gap_at_one_k_point_ev": 1.268}, "mean_of_all_stacks": {"electron_barrier_ev": 2.382, "hole_barrier_ev": 5.482, "percent_with_a_gap": 80.0}, "partly_crystallised": false, "strongest_bragg_peak_of_the_cations": 0.264, "mean_atom_of_the_channel_faces": {"bonds_to_insulator_anions": 2.125, "bonds_to_insulator_cations": 0.0, "bonds_along_the_face": 0.0, "share_with_under_four_bonds": 0.0}, "largest_force_left_ev_angstrom": 0.113, "quench_ps": 13.8, "structure_from_learned_potential": {"lattice_angstrom": [[10.88, 0.0, 0.0], [0.0, 10.88, 0.0], [0.0, 0.0, 30.658]], "sites_fractional": [["Si", 0.0286, 0.0376, 0.4445], ["Si", 0.2454, 0.2363, 0.4421], ["Si", 0.0214, 0.5148, 0.4422], ["Si", 0.1948, 0.7499, 0.4483], ["Si", 0.5245, 0.0219, 0.4425], ["Si", 0.719, 0.2365, 0.4444], ["Si", 0.4981, 0.5344, 0.4403], ["Si", 0.7254, 0.7249, 0.4404], ["Si", 0.134, 0.3784, 0.3991], ["Si", 0.3788, 0.1224, 0.3983], ["Si", 0.1118, 0.8853, 0.3976], ["Si", 0.3587, 0.6496, 0.4016], ["Si", 0.6109, 0.3793, 0.4008], ["Si", 0.8729, 0.1345, 0.4028], ["Si", 0.6306, 0.8797, 0.3991], ["Si", 0.8733, 0.6189, 0.3992], ["Si", 0.0011, 0.2539, 0.3562], ["Si", 0.2509, 0.9982, 0.3547], ["Si", 0.9946, 0.7492, 0.3548], ["Si", 0.2538, 0.5072, 0.3554], ["Si", 0.4982, 0.2506, 0.3543], ["Si", 0.7569, 0.0036, 0.3558], ["Si", 0.4985, 0.7564, 0.3558], ["Si", 0.7464, 0.4954, 0.3555], ["Si", 0.125, 0.125, 0.3105], ["Si", 0.375, 0.375, 0.3105], ["Si", 0.125, 0.625, 0.3105], ["Si", 0.375, 0.875, 0.3105], ["Si", 0.625, 0.125, 0.3105], ["Si", 0.875, 0.375, 0.3105], ["Si", 0.625, 0.625, 0.3105], ["Si", 0.875, 0.875, 0.3105], ["Si", 0.0, 0.0, 0.2662], ["Si", 0.25, 0.25, 0.2662], ["Si", 0.0, 0.5, 0.2662], ["Si", 0.25, 0.75, 0.2662], ["Si", 0.5, 0.0, 0.2662], ["Si", 0.75, 0.25, 0.2662], ["Si", 0.5, 0.5, 0.2662], ["Si", 0.75, 0.75, 0.2662], ["Si", 0.125, 0.375, 0.2218], ["Si", 0.375, 0.125, 0.2218], ["Si", 0.125, 0.875, 0.2218], ["Si", 0.375, 0.625, 0.2218], ["Si", 0.625, 0.375, 0.2218], ["Si", 0.875, 0.125, 0.2218], ["Si", 0.625, 0.875, 0.2218], ["Si", 0.875, 0.625, 0.2218], ["Si", 0.0, 0.25, 0.1774], ["Si", 0.25, 0.0, 0.1774], ["Si", 0.0, 0.75, 0.1774], ["Si", 0.25, 0.5, 0.1774], ["Si", 0.5, 0.25, 0.1774], ["Si", 0.75, 0.0, 0.1774], ["Si", 0.5, 0.75, 0.1774], ["Si", 0.75, 0.5, 0.1774], ["Si", 0.125, 0.125, 0.1331], ["Si", 0.375, 0.375, 0.1331], ["Si", 0.125, 0.625, 0.1331], ["Si", 0.375, 0.875, 0.1331], ["Si", 0.625, 0.125, 0.1331], ["Si", 0.875, 0.375, 0.1331], ["Si", 0.625, 0.625, 0.1331], ["Si", 0.875, 0.875, 0.1331], ["Si", 0.006, 0.99, 0.0882], ["Si", 0.2545, 0.2523, 0.0895], ["Si", 0.9989, 0.4987, 0.0898], ["Si", 0.2475, 0.7518, 0.0878], ["Si", 0.5063, 0.9953, 0.0891], ["Si", 0.7495, 0.2502, 0.0885], ["Si", 0.5041, 0.4961, 0.0855], ["Si", 0.7577, 0.7412, 0.086], ["Si", 0.1381, 0.3902, 0.0482], ["Si", 0.3843, 0.1265, 0.0466], ["Si", 0.1269, 0.8694, 0.0378], ["Si", 0.3716, 0.6251, 0.0443], ["Si", 0.6317, 0.3671, 0.0384], ["Si", 0.8793, 0.1205, 0.0487], ["Si", 0.6367, 0.8732, 0.0433], ["Si", 0.8791, 0.6078, 0.0387], ["Si", 0.024, 0.2387, 0.0129], ["Si", 0.2438, 0.0288, 0.0016], ["Si", 0.0391, 0.6955, 0.9958], ["Si", 0.2717, 0.5065, 0.987], ["Si", 0.5387, 0.2032, 0.9987], ["Si", 0.7595, 0.0076, 0.0001], ["Si", 0.4677, 0.7907, 0.0064], ["Si", 0.7498, 0.4861, 0.9878], ["O", 0.7458, 0.9945, 0.6754], ["O", 0.1381, 0.1374, 0.4553], ["O", 0.438, 0.131, 0.8706], ["O", 0.3733, 0.9051, 0.9925], ["O", 0.3829, 0.3365, 0.6205], ["O", 0.7703, 0.5266, 0.5185], ["Si", 0.4793, 0.4695, 0.7725], ["O", 0.2716, 0.9507, 0.7863], ["O", 0.7767, 0.5762, 0.8188], ["O", 0.9907, 0.6026, 0.8575], ["O", 0.5926, 0.5601, 0.7676], ["Zr", 0.1674, 0.2505, 0.931], ["O", 0.6216, 0.1283, 0.4593], ["O", 0.1959, 0.4464, 0.8008], ["O", 0.5924, 0.6746, 0.5381], ["O", 0.5362, 0.1085, 0.6351], ["O", 0.8097, 0.166, 0.7318], ["O", 0.2167, 0.8002, 0.9238], ["O", 0.5602, 0.9203, 0.564], ["Si", 0.0746, 0.4894, 0.667], ["O", 0.0041, 0.8138, 0.5539], ["Si", 0.4988, 0.4096, 0.5974], ["O", 0.4915, 0.7539, 0.9529], ["O", 0.9202, 0.7933, 0.8039], ["O", 0.8857, 0.3568, 0.5619], ["O", 0.0989, 0.2519, 0.7641], ["O", 0.9768, 0.863, 0.8858], ["O", 0.6605, 0.1882, 0.8907], ["O", 0.8276, 0.4164, 0.9501], ["O", 0.4206, 0.5016, 0.4846], ["Si", 0.9166, 0.343, 0.9129], ["O", 0.5844, 0.1098, 0.7647], ["Si", 0.4154, 0.0869, 0.6648], ["O", 0.3469, 0.7152, 0.7946], ["Zr", 0.3494, 0.9089, 0.9241], ["Si", 0.014, 0.8674, 0.8342], ["O", 0.4929, 0.359, 0.5464], ["Si", 0.9934, 0.8978, 0.6755], ["O", 0.4013, 0.1753, 0.708], ["O", 0.1379, 0.8711, 0.6671], ["Si", 0.8532, 0.4045, 0.5138], ["Si", 0.2528, 0.087, 0.5824], ["O", 0.7608, 0.7188, 0.7474], ["O", 0.6541, 0.109, 0.9862], ["Si", 0.4563, 0.8162, 0.6769], ["O", 0.9534, 0.8438, 0.7222], ["Si", 0.247, 0.353, 0.5977], ["O", 0.8077, 0.9548, 0.582], ["Si", 0.2871, 0.4666, 0.8422], ["O", 0.0188, 0.0028, 0.8126], ["Zr", 0.4816, 0.7245, 0.584], ["O", 0.8034, 0.7095, 0.5752], ["Si", 0.0908, 0.9041, 0.5259], ["O", 0.9241, 0.823, 0.6373], ["O", 0.303, 0.3348, 0.8705], ["O", 0.1964, 0.2228, 0.5793], ["Si", 0.8987, 0.5062, 0.8344], ["O", 0.3708, 0.0697, 0.5505], ["O", 0.9773, 0.0462, 0.6791], ["O", 0.361, 0.8195, 0.5496], ["O", 0.6266, 0.765, 0.8155], ["O", 0.9759, 0.7191, 0.9492], ["O", 0.2633, 0.0601, 0.9453], ["Si", 0.7343, 0.0982, 0.7709], ["O", 0.4838, 0.2084, 0.9484], ["Si", 0.8399, 0.1062, 0.6844], ["O", 0.5664, 0.8101, 0.6405], ["Zr", 0.1564, 0.0973, 0.7909], ["Si", 0.2924, 0.8354, 0.8188], ["O", 0.0005, 0.9792, 0.4925], ["O", 0.4306, 0.9548, 0.6898], ["O", 0.4597, 0.5528, 0.6011], ["Si", 0.8495, 0.8323, 0.7593], ["O", 0.2958, 0.0719, 0.6333], ["O", 0.5222, 0.3372, 0.7553], ["Si", 0.5404, 0.1231, 0.9093], ["O", 0.0989, 0.4582, 0.7183], ["O", 0.8956, 0.1967, 0.8956], ["O", 0.7849, 0.9887, 0.8746], ["O", 0.1227, 0.6273, 0.6535], ["Si", 0.8877, 0.83, 0.5863], ["O", 0.2668, 0.4334, 0.5523], ["Si", 0.5134, 0.6051, 0.9394], ["O", 0.9734, 0.4404, 0.4852], ["Zr", 0.6568, 0.9761, 0.619], ["O", 0.2472, 0.5712, 0.875], ["O", 0.4255, 0.467, 0.8214], ["O", 0.186, 0.8292, 0.494], ["O", 0.2028, 0.138, 0.8526], ["O", 0.8383, 0.9543, 0.9582], ["O", 0.4633, 0.9512, 0.4838], ["Si", 0.737, 0.6669, 0.5303], ["O", 0.7768, 0.1611, 0.8162], ["Si", 0.3555, 0.6717, 0.7448], ["O", 0.0635, 0.3727, 0.8998], ["O", 0.2518, 0.3655, 0.9669], ["Si", 0.47, 0.1998, 0.7543], ["O", 0.613, 0.6275, 0.449], ["O", 0.6365, 0.3941, 0.6159], ["O", 0.8253, 0.2091, 0.6471], ["Si", 0.4364, 0.943, 0.5356], ["O", 0.8514, 0.4069, 0.8693], ["O", 0.9938, 0.2707, 0.9613], ["Zr", 0.5898, 0.7978, 0.8756], ["O", 0.3185, 0.287, 0.4851], ["O", 0.7774, 0.7555, 0.4895], ["O", 0.5353, 0.627, 0.8883], ["Si", 0.8425, 0.8899, 0.9101], ["Si", 0.3352, 0.206, 0.8463], ["O", 0.9597, 0.4441, 0.7904], ["O", 0.6347, 0.562, 0.9655], ["O", 0.7704, 0.955, 0.7685], ["Si", 0.0867, 0.4015, 0.7678], ["Si", 0.2035, 0.7397, 0.6709], ["O", 0.5439, 0.9732, 0.9147], ["O", 0.7478, 0.7779, 0.9066], ["O", 0.3897, 0.8601, 0.8588], ["O", 0.3412, 0.7563, 0.6476], ["O", 0.151, 0.5962, 0.9726], ["Zr", 0.8165, 0.3703, 0.6208], ["O", 0.9308, 0.4739, 0.6549], ["O", 0.1518, 0.8038, 0.8377], ["O", 0.4715, 0.737, 0.7201], ["O", 0.1526, 0.992, 0.5627], ["O", 0.3734, 0.5254, 0.7406], ["Si", 0.6895, 0.6538, 0.7879], ["Si", 0.785, 0.1374, 0.8683], ["O", 0.1512, 0.4028, 0.6332], ["O", 0.3591, 0.1975, 0.793], ["O", 0.1125, 0.6267, 0.4576], ["O", 0.1346, 0.1431, 0.9971], ["Zr", 0.1042, 0.667, 0.9015], ["Si", 0.3731, 0.3936, 0.5169], ["O", 0.3916, 0.5334, 0.9538], ["O", 0.2304, 0.7145, 0.7217], ["O", 0.7773, 0.2994, 0.4877]]}, "structure_after_r2scan": {"lattice_angstrom": [[10.88, 0.0, 0.0], [0.0, 10.88, 0.0], [0.0, 0.0, 30.658]], "sites_fractional": [["Si", 0.0247, 0.0384, 0.444], ["Si", 0.2406, 0.2355, 0.4422], ["Si", 0.0186, 0.5149, 0.442], ["Si", 0.1911, 0.749, 0.4478], ["Si", 0.5232, 0.0218, 0.442], ["Si", 0.7156, 0.2365, 0.4439], ["Si", 0.4958, 0.5346, 0.4403], ["Si", 0.7239, 0.722, 0.4407], ["Si", 0.132, 0.3789, 0.3993], ["Si", 0.3758, 0.1224, 0.3989], ["Si", 0.1099, 0.8859, 0.3976], ["Si", 0.3572, 0.6507, 0.402], ["Si", 0.6076, 0.3793, 0.4009], ["Si", 0.8704, 0.1361, 0.4026], ["Si", 0.6299, 0.8787, 0.3997], ["Si", 0.8714, 0.6188, 0.399], ["Si", 0.0008, 0.2536, 0.356], ["Si", 0.2501, 0.9977, 0.3546], ["Si", 0.9941, 0.7488, 0.3545], ["Si", 0.2536, 0.507, 0.3555], ["Si", 0.4967, 0.2493, 0.3543], ["Si", 0.756, 0.003, 0.3557], ["Si", 0.4981, 0.7556, 0.3558], ["Si", 0.7449, 0.4943, 0.3553], ["Si", 0.125, 0.125, 0.3105], ["Si", 0.375, 0.375, 0.3105], ["Si", 0.125, 0.625, 0.3105], ["Si", 0.375, 0.875, 0.3105], ["Si", 0.625, 0.125, 0.3105], ["Si", 0.875, 0.375, 0.3105], ["Si", 0.625, 0.625, 0.3105], ["Si", 0.875, 0.875, 0.3105], ["Si", 0.0, 0.0, 0.2662], ["Si", 0.25, 0.25, 0.2662], ["Si", 0.0, 0.5, 0.2662], ["Si", 0.25, 0.75, 0.2662], ["Si", 0.5, 0.0, 0.2662], ["Si", 0.75, 0.25, 0.2662], ["Si", 0.5, 0.5, 0.2662], ["Si", 0.75, 0.75, 0.2662], ["Si", 0.125, 0.375, 0.2218], ["Si", 0.375, 0.125, 0.2218], ["Si", 0.125, 0.875, 0.2218], ["Si", 0.375, 0.625, 0.2218], ["Si", 0.625, 0.375, 0.2218], ["Si", 0.875, 0.125, 0.2218], ["Si", 0.625, 0.875, 0.2218], ["Si", 0.875, 0.625, 0.2218], ["Si", 0.0, 0.25, 0.1774], ["Si", 0.25, 0.0, 0.1774], ["Si", 0.0, 0.75, 0.1774], ["Si", 0.25, 0.5, 0.1774], ["Si", 0.5, 0.25, 0.1774], ["Si", 0.75, 0.0, 0.1774], ["Si", 0.5, 0.75, 0.1774], ["Si", 0.75, 0.5, 0.1774], ["Si", 0.125, 0.125, 0.1331], ["Si", 0.375, 0.375, 0.1331], ["Si", 0.125, 0.625, 0.1331], ["Si", 0.375, 0.875, 0.1331], ["Si", 0.625, 0.125, 0.1331], ["Si", 0.875, 0.375, 0.1331], ["Si", 0.625, 0.625, 0.1331], ["Si", 0.875, 0.875, 0.1331], ["Si", 0.0051, 0.9897, 0.0879], ["Si", 0.2541, 0.2502, 0.0901], ["Si", 0.0004, 0.4972, 0.0896], ["Si", 0.2474, 0.7519, 0.088], ["Si", 0.506, 0.9953, 0.0892], ["Si", 0.7495, 0.2493, 0.0884], ["Si", 0.5051, 0.4958, 0.0868], ["Si", 0.7574, 0.7416, 0.0866], ["Si", 0.1383, 0.3853, 0.0479], ["Si", 0.3804, 0.1234, 0.0466], ["Si", 0.1242, 0.8673, 0.0374], ["Si", 0.3751, 0.6249, 0.0462], ["Si", 0.6269, 0.3652, 0.039], ["Si", 0.8787, 0.1207, 0.0478], ["Si", 0.6362, 0.8725, 0.0434], ["Si", 0.8777, 0.6081, 0.0398], ["Si", 0.0241, 0.2361, 0.0111], ["Si", 0.2414, 0.0248, 0.0013], ["Si", 0.036, 0.6919, 0.9957], ["Si", 0.2712, 0.4978, 0.9942], ["Si", 0.5301, 0.2026, 0.9986], ["Si", 0.7535, 0.0098, 0.0007], ["Si", 0.4675, 0.7886, 0.0076], ["Si", 0.7475, 0.4861, 0.9914], ["O", 0.7355, 0.9947, 0.6763], ["O", 0.1336, 0.1375, 0.4571], ["O", 0.4574, 0.1445, 0.8649], ["O", 0.3684, 0.8978, 0.9936], ["O", 0.3771, 0.3359, 0.6204], ["O", 0.766, 0.5227, 0.5219], ["Si", 0.4838, 0.4699, 0.768], ["O", 0.2751, 0.9506, 0.785], ["O", 0.7806, 0.5841, 0.817], ["O", 0.9994, 0.613, 0.8548], ["O", 0.6021, 0.5545, 0.7635], ["Zr", 0.1693, 0.2512, 0.9301], ["O", 0.6196, 0.1278, 0.4598], ["O", 0.2, 0.449, 0.7981], ["O", 0.59, 0.6755, 0.5392], ["O", 0.53, 0.1115, 0.6332], ["O", 0.8046, 0.1692, 0.731], ["O", 0.2142, 0.771, 0.9229], ["O", 0.5537, 0.9214, 0.5644], ["Si", 0.0687, 0.4877, 0.6669], ["O", 0.0, 0.8159, 0.5552], ["Si", 0.4928, 0.4093, 0.5972], ["O", 0.4872, 0.7487, 0.9538], ["O", 0.9168, 0.8014, 0.8062], ["O", 0.8842, 0.3515, 0.5616], ["O", 0.098, 0.2515, 0.7656], ["O", 0.973, 0.8769, 0.8884], ["O", 0.6653, 0.1904, 0.8976], ["O", 0.8275, 0.413, 0.9549], ["O", 0.4176, 0.5023, 0.4848], ["Si", 0.9167, 0.3567, 0.915], ["O", 0.5783, 0.1106, 0.7616], ["Si", 0.4083, 0.0881, 0.6621], ["O", 0.3405, 0.7129, 0.7949], ["Zr", 0.339, 0.8885, 0.9254], ["Si", 0.0129, 0.8712, 0.8375], ["O", 0.4869, 0.3583, 0.5465], ["Si", 0.9869, 0.9001, 0.6759], ["O", 0.3921, 0.1748, 0.7055], ["O", 0.131, 0.8708, 0.6673], ["Si", 0.8498, 0.4025, 0.5137], ["Si", 0.246, 0.0882, 0.5804], ["O", 0.7579, 0.7307, 0.748], ["O", 0.6462, 0.1091, 0.9874], ["Si", 0.4513, 0.8165, 0.6761], ["O", 0.9509, 0.8552, 0.7243], ["Si", 0.2418, 0.3538, 0.5972], ["O", 0.8028, 0.9544, 0.5834], ["Si", 0.2951, 0.4649, 0.8384], ["O", 0.0189, 0.0076, 0.8148], ["Zr", 0.4754, 0.7238, 0.5835], ["O", 0.8, 0.7088, 0.5761], ["Si", 0.084, 0.9036, 0.5249], ["O", 0.9169, 0.8217, 0.6388], ["O", 0.3008, 0.3331, 0.8671], ["O", 0.1902, 0.2246, 0.5785], ["Si", 0.9013, 0.5168, 0.8348], ["O", 0.3657, 0.0703, 0.5495], ["O", 0.9682, 0.0484, 0.677], ["O", 0.3563, 0.8204, 0.5493], ["O", 0.6126, 0.7566, 0.8148], ["O", 0.977, 0.6997, 0.9477], ["O", 0.2575, 0.0444, 0.9449], ["Si", 0.7273, 0.106, 0.7708], ["O", 0.4735, 0.2033, 0.948], ["Si", 0.8304, 0.1069, 0.6835], ["O", 0.5621, 0.8076, 0.6402], ["Zr", 0.1565, 0.0938, 0.7905], ["Si", 0.2885, 0.8358, 0.8185], ["O", 0.9927, 0.977, 0.4916], ["O", 0.4251, 0.9562, 0.6868], ["O", 0.4536, 0.5525, 0.6017], ["Si", 0.8475, 0.8419, 0.7617], ["O", 0.2877, 0.0716, 0.6315], ["O", 0.5188, 0.3369, 0.7495], ["Si", 0.5382, 0.1217, 0.9091], ["O", 0.0913, 0.4563, 0.7183], ["O", 0.8996, 0.2185, 0.8897], ["O", 0.7872, 0.0043, 0.8729], ["O", 0.1162, 0.6264, 0.6543], ["Si", 0.883, 0.8296, 0.5872], ["O", 0.2629, 0.4359, 0.5525], ["Si", 0.5112, 0.5984, 0.9421], ["O", 0.9687, 0.4422, 0.4853], ["Zr", 0.6498, 0.9767, 0.6188], ["O", 0.2609, 0.5677, 0.8723], ["O", 0.4329, 0.4628, 0.8175], ["O", 0.1805, 0.8275, 0.4942], ["O", 0.2128, 0.1305, 0.8527], ["O", 0.8288, 0.9592, 0.9576], ["O", 0.4616, 0.9505, 0.4835], ["Si", 0.7346, 0.6649, 0.5309], ["O", 0.7581, 0.1764, 0.8161], ["Si", 0.3513, 0.6748, 0.7446], ["O", 0.0644, 0.406, 0.907], ["O", 0.2515, 0.3612, 0.9661], ["Si", 0.4643, 0.2004, 0.7508], ["O", 0.6128, 0.6239, 0.4513], ["O", 0.6301, 0.3935, 0.6161], ["O", 0.8136, 0.2082, 0.6456], ["Si", 0.4318, 0.9437, 0.5348], ["O", 0.8513, 0.4327, 0.8741], ["O", 0.9946, 0.2642, 0.9585], ["Zr", 0.5785, 0.7899, 0.8755], ["O", 0.312, 0.2872, 0.4858], ["O", 0.7773, 0.7513, 0.4901], ["O", 0.5334, 0.6183, 0.8907], ["Si", 0.8357, 0.9026, 0.9083], ["Si", 0.3409, 0.2041, 0.8439], ["O", 0.962, 0.4416, 0.7936], ["O", 0.6373, 0.5652, 0.9674], ["O", 0.7686, 0.9641, 0.7719], ["Si", 0.0856, 0.4006, 0.7681], ["Si", 0.1973, 0.7395, 0.671], ["O", 0.5327, 0.9722, 0.9136], ["O", 0.7412, 0.7904, 0.9028], ["O", 0.3848, 0.8585, 0.8589], ["O", 0.335, 0.7551, 0.6478], ["O", 0.1514, 0.5885, 0.9785], ["Zr", 0.8106, 0.3702, 0.6194], ["O", 0.925, 0.4714, 0.6547], ["O", 0.1503, 0.8122, 0.8373], ["O", 0.4664, 0.7438, 0.7208], ["O", 0.1459, 0.9941, 0.561], ["O", 0.376, 0.5302, 0.7383], ["Si", 0.6877, 0.6558, 0.7863], ["Si", 0.7822, 0.152, 0.8679], ["O", 0.1475, 0.4022, 0.6336], ["O", 0.3567, 0.1993, 0.7903], ["O", 0.1099, 0.6256, 0.4585], ["O", 0.1383, 0.1446, 0.9954], ["Zr", 0.1079, 0.6209, 0.9058], ["Si", 0.3682, 0.3945, 0.5165], ["O", 0.3929, 0.525, 0.9585], ["O", 0.2251, 0.7157, 0.7219], ["O", 0.7724, 0.2988, 0.4879]]}, "definitions": "The barrier for holes is the channel's valence edge less the insulator's, and that for electrons is the insulator's conduction edge less the channel's. By our own rule, the glass's valence edge passes over one filled level for every 20 anions, which in oxides usually puts it 0.2 to 0.7 eV under the highest, and with nitrogen can put it further. Its conduction edge passes over up to as many empty levels that are spread over fewer than ten atoms.", "run_times": ["r²SCAN and HSE06 on the channel's crystal in our DFT code (8 atoms): 26 s on 16 vCPUs (Intel Xeon).", "melt, quench and vibrations of the glass with PET-MAD, 6 runs (105 atoms): 2,096 to 2,919 s each on 4 vCPUs (AMD EPYC).", "r²SCAN relaxation of the glass in our DFT code, 6 runs (105 atoms): 147 to 298 s each on 16 vCPUs (AMD EPYC, Intel Xeon).", "levels of the glass in our DFT code, once with HSE06 and twice with dielectric-dependent PBE0, 6 runs (105 atoms): 172 to 448 s each on 16 vCPUs (AMD EPYC, Intel Xeon).", "melt and quench of the insulator on the channel with PET-MAD, 10 runs (224 atoms): 577 to 1,143 s each on 16 vCPUs (AMD EPYC, Intel Xeon).", "r²SCAN relaxation of the stack in our DFT code, 10 runs (224 atoms): 92 to 252 s each on 16 vCPUs (AMD EPYC, Intel Xeon)."]}